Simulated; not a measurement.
{"formula": "Mg8NiAg2", "space_group": "C2/m", "property": "orbital make-up of the electronic states", "method": {"name": "r²SCAN, with Löwdin's projections of the states", "program": "our DFT code", "known_error": "In our tests on 61 crystals, our DFT code and VASP agreed within 0.05 eV on a centre and 1 point on a share nine times in ten, but another choice of orbitals often changes a share by 10 to 60% of itself, and typically moves a centre by 0.1 eV, or by 0.3 for an early metal's d and 0.7 for a metal's p."}, "notes": ["Our DFT code projects the states on free atoms' orbitals, made orthogonal by Löwdin's method, and our own script averages over energy, so counts and shares are approximate.", "A shell's centre is the mean energy of the middle 80% of its filled states, over all its element's atoms, and its marks are the means around their 10% and 90% points. Its count includes its share of the bonds, so a formally empty shell has one too.", "Energies are from the Fermi level, and states are counted down to −12 eV. A shell may have gaps between its marks, so its centre is a mean and needn't be a level. Weight in a distant band can pull a mark far out, and the centre too.", "Densities of states are of both spins, and are converged to about 5%, except beside narrow peaks and in dips. Those at the Fermi level are averaged over about 0.1 eV, so beside a steep edge they take in its tail."], "caution": "Some of these results are doubtful; see the notes after them.", "values": {"filled_shells": {"Ni 3d": {"electrons_per_atom": 9.2, "centre_eV": -1.49, "lower_mark_eV": -2.1, "upper_mark_eV": -0.9}, "Ag 4d": {"electrons_per_atom": 9.9, "centre_eV": -5.46, "lower_mark_eV": -5.7, "upper_mark_eV": -5.1}}, "states_at_the_fermi_level_per_eV_per_atom": 0.35, "mean_states_per_eV_per_atom_in_ranges_from_the_fermi_level": {"−1.5 to 0 eV": 0.59, "−0.3 to 0 eV": 0.39, "0 to 0.3 eV": 0.33, "0 to 1.5 eV": 0.3}, "shares_at_the_fermi_level_percent": {"Ni 3d": 13, "Ag 4d": 1, "the rest": 86}, "states_at_the_fermi_level_per_eV_per_atom_of_its_element": {"Ni 3d": 0.51, "Ag 4d": 0.02}}, "structure": {"cell": {"a": 15.163, "b": 4.673, "c": 6.488, "beta": 112.51}, "sites": [["Mg", "4i", 0.1054, 0, 0.4198], ["Mg", "4i", 0.155, 0, 0.9236], ["Mg", "4i", 0.3146, 0, 0.7554], ["Mg", "4i", 0.4823, 0, 0.2192], ["Ni", "2a", 0, 0, 0], ["Ag", "4i", 0.3176, 0, 0.3233]], "relaxed_in": "r²SCAN", "starting_structure": "a calculated one from the Alexandria database"}, "ground_state": {"method": "r²SCAN", "program": "our DFT code", "energy_above_hull_meV_per_atom": 47, "magnetic_order": "none"}, "notes_on_the_results": {"notes": ["Within 1.5 eV of the Fermi level the density of states, per eV and atom and averaged over about 0.1 eV, is highest (1.47) at the lower end of that range. Within 1.5 eV of the Fermi level it is lowest (0.28) at +1.45 eV.", "The rest of the states lies in shells that aren't named, such as most elements' outer s, or in no orbital, as between the atoms. At the Fermi level it is so large that the named shells are a poor description. Most metals' empty p shells aren't projected on, so their neighbours' counts and shares take in part of that weight."]}, "run_times": {"this_property": ["Our DFT code, r²SCAN single point with density of states (11 atoms, 384 k-points, 2,475-point k-mesh for the density of states): 52 s on 16 vCPUs (Intel Xeon)."]}}